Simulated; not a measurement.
{"formula": "LiMg4Fe2H13", "space_group": "P6_3/mmc", "property": "electric field gradients and quadrupole couplings", "method": {"name": "r²SCAN", "program": "dft", "known_error": "In our tests on 74 crystals, 83 quadrupole couplings of various elements lay typically 10% from the measured ones, and within 25% four times in five, though small ones can be far off."}, "notes": ["The gradients are for atoms at rest. Vzz is the tensor's principal value of largest size. A coupling is the size of eQVzz/h, for the isotope's tabulated quadrupole moment Q (Stone, IAEA, INDC(NDS)-0833, 2021). A site's number counts its element's sites in the structure's order.", "Our tests had no ²H.", "The remaining notes are on the crystal's structure and ground state.", "The gap in r²SCAN is typically 20 to 30% too narrow, by our tests."], "values": {"sites": {"Li": {"Vzz_1e21_V_per_m2": -0.28, "asymmetry": 0.0, "isotope": "7Li", "quadrupole_coupling_size_MHz": 0.267, "highest_NQR_line_MHz": 0.133}, "Mg1": {"Vzz_1e21_V_per_m2": -0.46, "asymmetry": 0.0, "Vzz_axis": "along c (towards a neighbouring H)", "isotope": "25Mg", "quadrupole_coupling_size_MHz": 2.21, "highest_NQR_line_MHz": 0.664}, "Mg2": {"Vzz_1e21_V_per_m2": 0.138, "asymmetry": 0.0, "Vzz_axis": "along c", "isotope": "25Mg", "quadrupole_coupling_size_MHz": 0.664, "highest_NQR_line_MHz": 0.199}, "Fe": {"Vzz_1e21_V_per_m2": 0.25, "asymmetry": 0.0}, "H1": {"Vzz_1e21_V_per_m2": 0.97, "asymmetry": 0.0, "isotope": "2H", "quadrupole_coupling_size_MHz": 0.067, "highest_NQR_line_MHz": 0.05}, "H2": {"Vzz_1e21_V_per_m2": 0.96, "asymmetry": 0.07, "isotope": "2H", "quadrupole_coupling_size_MHz": 0.066, "highest_NQR_line_MHz": 0.051}, "H3": {"Vzz_1e21_V_per_m2": 0.93, "asymmetry": 0.05, "isotope": "2H", "quadrupole_coupling_size_MHz": 0.065, "highest_NQR_line_MHz": 0.049}}}, "structure": {"cell": {"a": 4.495, "c": 17.823}, "sites": [["Li", "2c", "1/3", "2/3", 0.25], ["Mg", "4e", 0, 0, 0.1471], ["Mg", "4f", "1/3", "2/3", 0.5525], ["Fe", "4f", "1/3", "2/3", 0.1032], ["H", "2b", 0, 0, 0.25], ["H", "12k", 0.1716, 0.3432, 0.0527], ["H", "12k", 0.4933, 0.9866, 0.1556]], "relaxed_in": "r²SCAN", "starting_structure": "a guess, made by putting other elements into another crystal's structure, and relaxing or resizing it with learned potentials"}, "ground_state": {"method": "r²SCAN", "program": "dft", "energy_above_hull_meV_per_atom": 4, "magnetic_order": "none"}, "run_times": {"this_property": ["r²SCAN single point with electric field gradients (40 atoms, 243 k-points): 6 s on 16 vCPUs (AMD EPYC)."]}}